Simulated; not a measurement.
{"formula": "SrCaFe(PO4)2", "space_group": "P-1", "property": "relaxed structure and formation energy", "method": {"name": "r²SCAN+U (U = 2.5 eV on Fe)", "program": "dft", "known_error": "On oxides and halides with a U in our tests, it missed measured formation enthalpies by 0.03 eV per atom and volumes by 1% on average. Its competing phases and elements may have used any of our builds. Put on one zero, their energies agreed within 0.13 meV per atom in nine of ten, but about one magnetic run in fifty ended in another state."}, "notes": ["A learned potential took the relaxation's first steps, and DFT finished it. No distortion of lower symmetry was looked for, except any that an order of spins or orbitals brings, so the crystal may be unstable against one.", "The hull is built from a list of measured and predicted phases of these elements, in the same method. Most of those were relaxed by a learned potential and then loosely by DFT, which in a few left the potential's cell as it was.", "The energies of the metals with a U, and of O₂, F₂ and Cl₂, each have a shift that is fitted to measured formation enthalpies.", "A label such as P1 counts that element's sites, in the structure's order.", "Our list of phases has no other structure of this formula, so none was compared.", "The relaxed crystal is itself among the listed phases, one from the Materials Project.", "Its gap is called direct or indirect in the zone of the magnetic cell, which is twice as large as the crystal's primitive cell and folds its bands.", "In our tests on oxides, the gap in r²SCAN with a U missed measured ones by 0.5 eV on average, and was about as often too wide as too narrow.", "r²SCAN+U can choose the wrong magnetic order, or give one to a crystal that really has none."], "caution": "Some of these results are doubtful; see the notes after them.", "values": {"formation_energy_eV_per_atom": -2.868, "energy_above_hull_meV_per_atom": 15, "band_gap_eV": 3.31, "gap_is_direct": true, "least_direct_gap_eV": 3.31, "density_g_per_cm3": 3.76, "volume_Å3_per_atom": 12.7, "magnetic_order": "antiferromagnetic", "kind_of_order_is_decided_in_this_method": true, "net_moment_μB_per_formula_unit": 0.0, "dimensions_of_bonding": 3, "is_polar": false, "nearest_neighbours_Å": {"P–O": 1.52, "Fe–O": 1.98, "Ca–O": 2.28, "Sr–O": 2.54}, "neighbours": {"Sr": "8 O at 2.54 to 2.93 Å [2 more O at 3.51 to 3.53 Å]", "Ca": "6 O at 2.28 to 2.40 Å", "Fe": "6 O at 1.98 to 2.48 Å", "P1 and P2": "4 O at 1.52 to 1.57 Å", "O1": "1 P at 1.56 Å, 1 Fe at 1.98 Å (P–O–Fe 149°) and 1 Ca at 2.40 Å", "O2": "1 P at 1.53 Å, 1 Ca at 2.28 Å and 1 Sr at 2.56 Å", "O3": "1 P at 1.56 Å, 2 Fe at 2.19 and 2.25 Å and 1 Sr at 2.93 Å", "O4": "1 P at 1.53 Å, 1 Fe at 2.09 Å (P–O–Fe 122°) and 1 Sr at 2.54 Å", "O5": "1 P at 1.52 Å and 2 Sr at 2.56 and 2.64 Å", "O6": "1 P at 1.54 Å, 1 Ca at 2.37 Å and 2 Sr at 2.58 and 2.74 Å", "O7": "1 P at 1.57 Å, 1 Fe at 2.14 Å, 1 Ca at 2.31 Å and 1 Sr at 2.83 Å", "O8": "1 P at 1.56 Å, 2 Ca at 2.30 and 2.39 Å and 1 Fe at 2.48 Å"}, "shortest_distances_of_other_pairs_Å": {"Fe–Fe": 3.17, "Ca–Fe": 3.43, "Sr–Fe": 3.49, "Ca–Ca": 3.6, "Sr–Ca": 3.69}, "lowest_mixture_of_other_formulas": [{"formula": "SrFe2(PO4)2", "space_group": "P2_1/c", "share_of_atoms": 0.417, "formation_energy_eV_per_atom": -2.526, "structure_is_from": "the Materials Project"}, {"formula": "Ca9Fe(PO4)7", "space_group": "R3c", "share_of_atoms": 0.385, "formation_energy_eV_per_atom": -3.115, "structure_is_from": "the Materials Project"}, {"formula": "Sr3(PO4)2", "space_group": "R-3m", "share_of_atoms": 0.194, "formation_energy_eV_per_atom": -3.253, "structure_is_from": "the Materials Project"}, {"formula": "Fe", "share_of_atoms": 0.004}], "energy_above_that_mixture_meV_per_atom": 15}, "structure": {"cell": {"a": 5.628, "b": 6.863, "c": 9.485, "alpha": 109.29, "beta": 101.3, "gamma": 98.47}, "sites": [["Sr", "2i", 0.2336, 0.1928, 0.438], ["Ca", "2i", 0.4858, 0.5826, 0.8378], ["Fe", "2i", 0.1296, 0.8405, 0.0582], ["P", "2i", 0.1164, 0.5843, 0.2813], ["P", "2i", 0.3398, 0.0362, 0.797], ["O", "2i", 0.079, 0.4166, 0.1155], ["O", "2i", 0.1104, 0.4573, 0.658], ["O", "2i", 0.128, 0.963, 0.865], ["O", "2i", 0.1589, 0.8035, 0.2702], ["O", "2i", 0.2384, 0.001, 0.628], ["O", "2i", 0.353, 0.5547, 0.3785], ["O", "2i", 0.4534, 0.0906, 0.1864], ["O", "2i", 0.4706, 0.271, 0.8999]], "relaxed_in": "r²SCAN+U (U = 2.5 eV on Fe)", "before_relaxation": {"source": "a calculated one from the Materials Project", "space_group": "P-1", "cell": {"a": 5.73, "b": 6.964, "c": 9.578, "alpha": 109.34, "beta": 101.5, "gamma": 98.28}, "sites": [["Sr", "2i", 0.2308, 0.1918, 0.44], ["Ca", "2i", 0.4906, 0.5808, 0.8372], ["Fe", "2i", 0.134, 0.8469, 0.0573], ["P", "2i", 0.1137, 0.5852, 0.2772], ["P", "2i", 0.3421, 0.034, 0.7982], ["O", "2i", 0.0815, 0.4139, 0.1146], ["O", "2i", 0.1123, 0.4535, 0.6628], ["O", "2i", 0.134, 0.9623, 0.867], ["O", "2i", 0.1526, 0.8017, 0.2637], ["O", "2i", 0.237, 0.0021, 0.6298], ["O", "2i", 0.3495, 0.5615, 0.3784], ["O", "2i", 0.4559, 0.0964, 0.1899], ["O", "2i", 0.4766, 0.2663, 0.9022]]}}, "notes_on_the_results": {"notes": ["Through its 8 O, Sr shares a face with 1 Fe, edges with 2 Sr, 2 Ca and 1 P, and corners with 1 Fe and 6 P. Through its 6 O, Ca shares edges with 2 Sr, 1 Ca and 1 P, and corners with 4 Fe and 4 P. Through its 6 O, Fe shares a face with 1 Sr, edges with 1 Fe and 1 P, and corners with 1 Sr, 4 Ca and 4 P. Through its 4 O, P1 shares an edge with 1 Ca, and corners with 4 Sr, 1 Ca and 2 Fe. Through its 4 O, P2 shares edges with 1 Sr and 1 Fe, and corners with 2 Sr, 3 Ca and 2 Fe.", "The formation energy is relative to fcc Sr (ferromagnetic in r²SCAN, unlike the real metal; the moments lower that metal by about 8 meV per Sr atom), fcc Ca, Fe's fitted energy, black P (measured enthalpies usually start from red P or else from white P, which lies higher) and O₂'s fitted energy.", "The lowest calculated mixture of competing phases rests on the fitted energy of Fe, with which that metal's compounds are usually off by 0.1 eV for each of its atoms, and seldom by over 0.3. Alloys and other metal-rich compounds of Fe are left out in r²SCAN+U, and one of them might lower the mixture.", "Occupations of the d shells' natural orbitals, out of 1 for each spin, with U = 2.5 eV on Fe: Fe, majority 1.00 × 3, 0.99 × 2 and minority 0.99, 0.11, 0.07, 0.04 × 2.", "The electrons with a U may settle in several states, and this is the lowest that a search found in this cell."]}, "run_times": {"relaxation_and_ground_state": ["The learned potential PET-OMat, first guess at the structure, which DFT may not use (26 atoms): 14 s on 4 vCPUs (AMD EPYC).", "r²SCAN+U single point, 31 runs: from 9 s (26 atoms, 36 k-points, light settings) to 78 s (52 atoms, 80 k-points, spin-polarised) on 16 vCPUs, summing to 12 min.", "r²SCAN+U search for the lowest filling of the orbitals (26 atoms, 12 k-points, spin-polarised, light settings): 82 s on 4 vCPUs (AMD EPYC).", "r²SCAN+U search for the lowest filling of the orbitals (52 atoms, 8 k-points, spin-polarised, light settings): 25 s on 16 vCPUs (AMD EPYC).", "r²SCAN+U relaxation (26 atoms, 36 k-points, spin-polarised, 6 steps): 31 s on 16 vCPUs (AMD EPYC).", "r²SCAN+U single point with band energies, 2 runs (52 atoms, 80 k-points, spin-polarised): 75 s (bands at 7 k-points) and 2.4 min (bands at 68 k-points) on 16 vCPUs (AMD EPYC).", "Together these used 4.5 vCPU-hours."]}}